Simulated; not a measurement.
{"formula": "Y2Ir5GaB2", "space_group": "P4/mbm", "property": "orbital make-up of the electronic states", "method": {"name": "r²SCAN, with Löwdin's projections of the states", "program": "our DFT code", "known_error": "In our tests on 61 crystals, our DFT code and VASP agreed within 0.05 eV on a centre and 1 point on a share nine times in ten, but another choice of orbitals often changes a share by 10 to 60% of itself, and typically moves a centre by 0.1 eV, or by 0.3 for an early metal's d and 0.7 for a metal's p."}, "notes": ["Our DFT code projects the states on free atoms' orbitals, made orthogonal by Löwdin's method, and our own script averages over energy, so counts and shares are approximate.", "A shell's centre is the mean energy of the middle 80% of its filled states, over all its element's atoms, and its marks are the means around their 10% and 90% points. Its count includes its share of the bonds, so a formally empty shell has one too.", "Energies are from the Fermi level, and states are counted down to −12 eV, or −17 for Y 4d, Ga 4s, Ga 4p and B 2p. A shell may have gaps between its marks, so its centre is a mean and needn't be a level. Weight in a distant band can pull a mark far out, and the centre too.", "Densities of states are of both spins, and are converged to about 5%, except beside narrow peaks and in dips. Those at the Fermi level are averaged over about 0.1 eV, so beside a steep edge they take in its tail.", "The rest of the states lies in shells that aren't named, such as most elements' outer s, or in no orbital, as between the atoms. Most metals' empty p shells aren't projected on, so their neighbours' counts and shares take in part of that weight.", "The d shell of Y is wide enough to take in part of the neighbours' states, so its weight in the filled states and at the Fermi level can be too high.", "These states are calculated without spin–orbit coupling, which would split Ir 5d."], "values": {"filled_shells": {"Y 4d": {"electrons_per_atom": 2.2, "centre_eV": -3.6, "lower_mark_eV": -7.4, "upper_mark_eV": -0.9}, "Ir 5d": {"electrons_per_atom": 7.9, "centre_eV": -3.36, "lower_mark_eV": -6.0, "upper_mark_eV": -1.4}, "Ga 4s": {"electrons_per_atom": 1.1, "centre_eV": -7.62, "lower_mark_eV": -9.4, "upper_mark_eV": -4.6}, "Ga 4p": {"electrons_per_atom": 2.4, "centre_eV": -3.91, "lower_mark_eV": -7.4, "upper_mark_eV": -1.3}, "B 2p": {"electrons_per_atom": 2.5, "centre_eV": -4.96, "lower_mark_eV": -7.4, "upper_mark_eV": -1.6}}, "states_at_the_fermi_level_per_eV_per_atom": 0.21, "mean_states_per_eV_per_atom_in_ranges_from_the_fermi_level": {"−1.5 to 0 eV": 0.42, "−0.3 to 0 eV": 0.3, "0 to 0.3 eV": 0.15, "0 to 1.5 eV": 0.32}, "shares_at_the_fermi_level_percent": {"Ir 5d": 57, "Y 4d": 16, "B 2p": 8, "Ga 4p": 3, "Ga 4s": 1, "the rest": 16}, "states_at_the_fermi_level_per_eV_per_atom_of_its_element": {"Y 4d": 0.17, "Ir 5d": 0.24, "Ga 4s": 0.015, "Ga 4p": 0.068, "B 2p": 0.081}}, "structure": {"cell": {"a": 9.552, "c": 3.141}, "sites": [["Y", "4g", 0.1771, 0.6771, 0], ["Ir", "2c", 0, 0.5, 0.5], ["Ir", "8j", 0.0684, 0.2195, 0.5], ["Ga", "2a", 0, 0, 0], ["B", "4g", 0.3781, 0.8781, 0]], "relaxed_in": "r²SCAN", "starting_structure": "a calculated one from the Alexandria database"}, "ground_state": {"method": "r²SCAN", "program": "our DFT code", "energy_above_hull_meV_per_atom": 15, "magnetic_order": "none"}, "notes_on_the_results": {"notes": ["Within 1.5 eV of the Fermi level the density of states, per eV and atom and averaged over about 0.1 eV, is highest (0.81) at the lower end of that range. Within 1.5 eV of the Fermi level it is lowest (0.14) at +0.15 eV."]}, "run_times": {"this_property": ["Our DFT code, r²SCAN single point with density of states (20 atoms, 176 k-points, 1,029-point k-mesh for the density of states): 43 s on 16 vCPUs (AMD EPYC)."]}}